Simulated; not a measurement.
{"formula": "CaNi3ZnC", "space_group": "P6/mmm", "property": "plasma frequency and Fermi velocity", "method": {"name": "r²SCAN", "program": "The DFT code and BoltzTraP2 26.3.1", "known_error": "In our tests on 28 metals, its plasma frequencies missed the measured ones by 13% in the median and were mostly too high, most of all in the magnets Fe and FeSn, at 1.7 and 2.6 times the measured."}, "notes": ["BoltzTraP2 interpolated the bands from 13224 irreducible k-points. The sums over the Fermi surface are at 300 K, without spin–orbit coupling. The plasma frequency is Drude's, unscreened. All electrons are taken to have one mean free path λ, which isn't calculated. Correlations that make electrons heavier are left out."], "values": {"plasma_frequency_eV": 2.55, "rms_fermi_velocity_1e5_m_per_s": 3.44, "resistivity_times_mean_free_path_1e-16_ohm_m2": 29.0, "lowest_plasma_frequency_eV": 2.34, "highest_plasma_frequency_eV": 2.65, "resistivity_times_mean_free_path_along_best_axis_1e-16_ohm_m2": 28.6, "resistivity_times_mean_free_path_along_worst_axis_1e-16_ohm_m2": 29.7}, "structure": {"cell": {"a": 5.144, "c": 6.586}, "sites": [["Ca", "1a", 0, 0, 0], ["Ca", "1b", 0, 0, 0.5], ["Ni", "6i", 0.5, 0, 0.3109], ["Zn", "2c", "1/3", "2/3", 0], ["C", "2d", "1/3", "2/3", 0.5]], "relaxed_in": "r²SCAN", "starting_structure": "a calculated one, made by putting other elements into a structure from the Materials Project or the Crystallography Open Database and relaxing it with the learned potential PET-OMat"}, "ground_state": {"method": "r²SCAN", "program": "dft", "energy_above_hull_meV_per_atom": 0, "magnetic_order": "none"}, "notes_on_the_results": {"notes": ["The plasma frequency is 2.65 eV in the ab plane and 2.34 along c, with a root mean square of 2.55. On their own k-mesh, these sums have 0.26 states per eV and atom at the Fermi level.", "The resistivity times λ is 28.6 × 10⁻¹⁶ Ω m² in the ab plane and 29.7 along c, with a harmonic mean of 29.0."]}, "run_times": {"this_property": ["r²SCAN single point with band energies (12 atoms, 384 k-points, bands at 48 k-points): 20 s on 4 vCPUs (AMD EPYC).", "r²SCAN single point with band energies, 27 runs (12 atoms, 384 k-points): from 9 s (bands at 126 k-points) to 33 s (bands at 1,102 k-points) on 16 vCPUs (AMD EPYC), summing to 10 min.", "BoltzTraP2, band interpolation and Boltzmann transport, 5 runs (12 atoms, 6 bands): from 4 s (48 irreducible k-points) to 31 s (1,800 irreducible k-points) on 4 vCPUs (AMD EPYC), summing to 55 s.", "BoltzTraP2, band interpolation and Boltzmann transport, 2 runs (12 atoms, 6 bands): 2.3 min (4,680 irreducible k-points) and 25 min (13,224 irreducible k-points) on 32 vCPUs (AMD EPYC).", "Together these used 17 vCPU-hours."]}}